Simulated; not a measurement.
{"formula": "C18H28Cl2F10P2Pd", "space_group": "P-1", "property": "effective masses", "method": {"name": "r²SCAN+rVV10 without spin–orbit coupling or phonons, as the bare bands' conductivity masses, averaged over each edge's carriers at 300 K", "program": "The DFT code and BoltzTraP2 26.3.1"}, "notes": ["A carrier's mass is the harmonic mean over directions.", "The distance to the next band is the least at one k-point, among the states within 0.1 eV of the edge.", "A density-of-states mass gives the effective density of states at 300 K, and can lie under the conductivity mass where a band isn't parabolic.", "Values are capped at 50 mₑ. A heavier mass is only rough, and the interpolation's noise can make it far too light.", "Coordinates of k are in the reciprocal axes of the conventional cell.", "The remaining notes are on the crystal's structure and ground state.", "In a crystal of molecules, the gap in r²SCAN+rVV10 was typically 35 to 45% narrower than by G₀W₀ in our tests."], "values": {"electron_mass_mₑ": "over 50", "electron_masses_by_direction_mₑ": {"at 12° from [10−1]": 42, "at 14° from [1−10]": "over 50", "at 6° from [111]": "over 50"}, "electron_density_of_states_mass_mₑ": 16, "effective_density_of_conduction_states_at_300_K_per_cm3": 1.6e+21, "conduction_bottom_at": "zone-boundary point k = (0.5, 0, 0.5)", "distance_to_the_next_conduction_band_eV": 0.89, "hole_mass_mₑ": "over 50", "hole_masses_by_direction_mₑ": {"along a": "over 50", "at 17° from the normal to the ac plane": "over 50", "at 22° from c": "over 50"}, "hole_density_of_states_mass_mₑ": 20, "effective_density_of_valence_states_at_300_K_per_cm3": 2.3e+21, "valence_top_at": "zone-boundary point k = (0.5, 0, 0)", "distance_to_the_next_valence_band_eV": 0.27}, "structure": {"cell": {"a": 8.069, "b": 8.557, "c": 9.487, "alpha": 77.54, "beta": 76.7, "gamma": 75.74}, "sites": [["Pd", "1a", 0, 0, 0], ["C", "2i", 0.0557, 0.2409, 0.6522], ["C", "2i", 0.0813, 0.6356, 0.3311], ["C", "2i", 0.1689, 0.8369, 0.6647], ["C", "2i", 0.1728, 0.5581, 0.1994], ["C", "2i", 0.2623, 0.3592, 0.8746], ["C", "2i", 0.2935, 0.9362, 0.6833], ["C", "2i", 0.3422, 0.2113, 0.7982], ["C", "2i", 0.4398, 0.8268, 0.7588], ["C", "2i", 0.4531, 0.2575, 0.6481], ["P", "2i", 0.1759, 0.1018, 0.7878], ["H", "2i", 0.062, 0.9121, 0.6127], ["H", "2i", 0.1118, 0.7743, 0.7712], ["H", "2i", 0.182, 0.3261, 0.9809], ["H", "2i", 0.1841, 0.4563, 0.8073], ["H", "2i", 0.2406, 0.7446, 0.597], ["H", "2i", 0.3495, 0.9967, 0.5752], ["H", "2i", 0.3668, 0.4086, 0.8925], ["H", "2i", 0.3744, 0.3403, 0.5719], ["H", "2i", 0.3884, 0.7708, 0.8701], ["H", "2i", 0.4231, 0.1209, 0.8686], ["H", "2i", 0.4508, 0.6797, 0.3381], ["H", "2i", 0.462, 0.1087, 0.2342], ["H", "2i", 0.5047, 0.7288, 0.6958], ["H", "2i", 0.4758, 0.8491, 0.4016], ["Cl", "2i", 0.2248, 0.973, 0.1239], ["F", "2i", 0.1126, 0.211, 0.5135], ["F", "2i", 0.1147, 0.6345, 0.0767], ["F", "2i", 0.1526, 0.4021, 0.2245], ["F", "2i", 0.1521, 0.5553, 0.4482], ["F", "2i", 0.3449, 0.5519, 0.1749]], "relaxed_in": "r²SCAN+rVV10", "starting_structure": "a measured one from the Crystallography Open Database"}, "ground_state": {"method": "r²SCAN+rVV10", "program": "dft", "energy_above_hull_meV_per_atom": 219, "magnetic_order": "none"}, "notes_on_the_results": {"notes": ["Electrons, whose edge lies at the zone-boundary point k = (0.5, 0, 0.5): 42.0 mₑ at 12° from [10−1], 140 at 14° from [1−10] and 250 at 6° from [111], with a harmonic mean of 85. Their density-of-states mass, with all bands and valleys, is 15.7 mₑ. At the edge's own wavevector, the next band lies 0.93 eV higher. Among the states within 0.1 eV of the edge, that vertical distance falls to about 0.89 eV.", "The valence band comes within 0.02 eV of its top at the zone-boundary point k = (0.5, 0, 0.5) too.", "Holes, whose edge lies at the zone-boundary point k = (0.5, 0, 0): 140 mₑ along a, 2300 at 17° from the normal to the ac plane and 7700 at 22° from c, with a harmonic mean of 400. Their band comes within 0.02 eV of that edge at the zone-boundary point k = (0.5, 0, 0.5), where the gap counts as direct. Their density-of-states mass, with all bands and valleys, is 20.3 mₑ. At the edge's own wavevector, the next band lies 0.30 eV lower. Among the states within 0.1 eV of the edge, that vertical distance falls to about 0.27 eV.", "The remaining notes are on the crystal's structure and ground state.", "Its volume ends 5% smaller than in the measured structure from which it began. The calculation leaves out thermal and zero-point expansion."], "on_the_method": {"known_error": "We have no test on crystals of molecules or on bands as narrow as its electrons' and holes', whose masses depend strongly on the functional, and whose real carriers often hop as small polarons."}}, "run_times": {"this_property": ["r²SCAN+rVV10 single point with band energies, 5 runs (61 atoms, 18 k-points): from 6 s (bands at 1 k-point) to 68 s (bands at 320 k-points) on 16 vCPUs, summing to 3.3 min.", "BoltzTraP2, band interpolation and Boltzmann transport (61 atoms, 4 bands, 42 irreducible k-points): 4 s on 4 vCPUs (Intel Xeon).", "Together these used 53 vCPU-minutes."]}}